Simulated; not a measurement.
{"formula": "Ba2Sr4Bi3O2", "space_group": "I4/mmm", "property": "Bader charges", "method": {"name": "r²SCAN+rVV10, with Bader's analysis of the density", "program": "our DFT code", "known_error": "In our tests on over 100 crystals, our DFT code's and VASP's mean charges of an element differed by 0.01 e in the median, and by about 0.3 e at most, in perchlorates, where our DFT code's match a calculation with all the electrons."}, "notes": ["Sites are numbered by element in the order of the structure's list, and are given only where an element's atoms differ by 0.05 e or more.", "A Bader charge is not an oxidation state: in a salt it's usually smaller, and in an alloy it also counts how the atoms share the space.", "Our own script averages the atoms' charges, and gives any maximum of the density on a bond between two like atoms of a non-metal or metalloid to those atoms.", "Electrons between the atoms, as in an electride, count as an atom's unless the density has a maximum there.", "The values leave out spin–orbit coupling."], "structure": {"cell": {"a": 5.083, "c": 27.564}, "sites": [["Ba", "4e", 0, 0, 0.3082], ["Sr", "8g", 0, 0.5, 0.0824], ["Bi", "2a", 0, 0, 0], ["Bi", "4e", 0, 0, 0.1723], ["O", "4e", 0, 0, 0.401]], "relaxed_in": "r²SCAN+rVV10", "starting_structure": "a calculated one from the Alexandria database"}, "values": {"mean_charges_e": {"Ba": 1.31, "Sr": 1.41, "Bi": -1.74, "O": -1.52}, "charges_of_unlike_sites_e": {"Bi1": -1.84, "Bi2": -1.69}, "mean_basin_volumes_Å3": {"Ba": 30.7, "Sr": 20.1, "Bi": 58.4, "O": 19.5}}, "ground_state": {"method": "r²SCAN+rVV10", "program": "our DFT code", "energy_above_hull_meV_per_atom": 91, "magnetic_order": "none"}, "notes_on_the_results": {"notes": ["The remaining notes are on the crystal's structure and ground state.", "Spin–orbit coupling takes the ground state's density of states at the Fermi level from 0.49 to 0.34 per eV per atom."]}, "run_times": {"this_property": ["Our DFT code, r²SCAN+rVV10 single point with Bader charges (11 atoms, 256 k-points): 39 s on 4 vCPUs (AMD EPYC)."]}}